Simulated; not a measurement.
{"formula": "Ti6MoPd", "space_group": "I4/mmm", "property": "magnetic ground state among collinear orders", "method": {"name": "r²SCAN", "program": "dft", "known_error": "On metals with no moment on V to Ni or in an f shell in our tests, it told rightly whether a magnet has a net moment or is an antiferromagnet in 4 of 7, gave moments to 7 of 18 that have no magnetic order, and made weak magnets' moments several times too large. Its competing phases and elements may have used any of our builds. Put on one zero, their energies agreed within 0.13 meV per atom in nine of ten, but about one magnetic run in fifty ended in another state."}, "notes": ["The moments are spins alone, and a site's is that within a sphere whose radius is about 0.4 of its atom's shortest bond.", "A label such as Ti1 counts that element's sites, in the structure's order.", "r²SCAN can give a metal moments that are too large, or that the real one lacks, and can choose the wrong order."], "caution": "Some of these results are doubtful; see the notes after them.", "structure": {"cell": {"a": 4.459, "c": 13.217}, "sites": [["Ti", "4e", 0, 0, 0.2451], ["Ti", "8g", 0, 0.5, 0.117], ["Mo", "2a", 0, 0, 0], ["Pd", "2b", 0, 0, 0.5]], "relaxed_in": "r²SCAN", "starting_structure": "a calculated one from the Alexandria database"}, "values": {"magnetic_order": "antiferromagnetic", "kind_of_order_is_decided_in_this_method": true, "net_moment_μB_per_formula_unit": 0.0, "site_moments_μB": {"Ti1": [0.87, -0.87]}, "list_of_orders": [{"order": "the ground state's order (spins opposed in all of the Ti1–Ti1 pairs at 3.13 Å and all at 6.55 Å)", "energy_meV_per_magnetic_atom": -27}, {"order": "spins opposed in all of the Ti1–Ti1 pairs at 3.13 Å and none at 6.55 Å", "energy_meV_per_magnetic_atom": -15.6}, {"order": "no moments", "energy_meV_per_magnetic_atom": 0}]}, "ground_state": {"method": "r²SCAN", "program": "dft", "energy_above_hull_meV_per_atom": 56}, "notes_on_the_results": {"notes": ["By their coarse meshes of k-points, the list's energies can be several meV off.", "Spins are opposed in all of the Ti1–Ti1 pairs at 3.16 Å and in none at 4.46 Å. The spins form alternating (101) layers, 2.2 Å apart.", "This is the lowest state found from 14 collinear starts. The list's distances and energies, per magnetic atom, are from rougher runs with fewer k-points, on the structure relaxed from parallel spins. With the two compared states relaxed and with the full k-points, this state lies 36 meV per magnetic atom below the state without moments. The atoms that count as magnetic here are 1/3 of the Ti."]}}